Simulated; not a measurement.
{"formula": "Gd4NCl5", "space_group": "C2/m", "property": "magnetic ground state among collinear orders", "method": {"name": "r²SCAN", "program": "dft", "known_error": "On compounds whose moments are Gd's in our tests, it told rightly whether a magnet has a net moment or is an antiferromagnet in 74 of 88, and gave a net moment to 14 of the 68 antiferromagnets. Its competing phases and elements may have used any of our builds. Put on one zero, their energies agreed within 0.13 meV per atom in nine of ten, but about one magnetic run in fifty ended in another state."}, "notes": ["The moments are spins alone, and a site's is that within a sphere whose radius is about 0.4 of its atom's shortest bond.", "A label such as Gd1 counts that element's sites, in the structure's order."], "caution": "Some of these results are doubtful; see the notes after them.", "values": {"magnetic_order": "antiferromagnetic", "kind_of_order_is_decided_in_this_method": true, "net_moment_μB_per_formula_unit": 0.0, "site_moments_μB": {"Gd1": [6.97, -6.97], "Gd2": [6.96, -6.96], "N": [0.12, -0.12]}, "list_of_orders": [{"order": "the ground state's order (spins opposed in all of the Gd2–Gd2 pairs at 3.25 Å, half of the Gd1–Gd2 pairs at 3.41 Å, all of the Gd2–Gd2 pairs at 4.50 Å, none of the Gd1–Gd1 pairs at 4.72 Å, none of the Gd2–Gd2 pairs at 4.92 Å and all of the Gd1–Gd2 pairs at 5.81 Å)", "energy_meV_per_magnetic_atom": -42}, {"order": "spins opposed in all of the Gd2–Gd2 pairs at 3.25 Å, half of the Gd1–Gd2 pairs at 3.41 Å, all of the Gd2–Gd2 pairs at 4.50 Å, none of the Gd1–Gd1 pairs at 4.72 Å, none of the Gd2–Gd2 pairs at 4.92 Å and none of the Gd1–Gd2 pairs at 5.81 Å", "energy_meV_per_magnetic_atom": -40}, {"order": "spins opposed in all of the Gd2–Gd2 pairs at 3.25 Å, half of the Gd1–Gd2 pairs at 3.41 Å, none of the Gd2–Gd2 pairs at 4.50 Å, none of the Gd1–Gd1 pairs at 4.72 Å, none of the Gd2–Gd2 pairs at 4.92 Å and all of the Gd1–Gd2 pairs at 5.81 Å", "energy_meV_per_magnetic_atom": -40}, {"order": "spins opposed in none of the Gd2–Gd2 pairs at 3.25 Å, half of the Gd1–Gd2 pairs at 3.41 Å, none of the Gd2–Gd2 pairs at 4.50 Å, all of the Gd1–Gd1 pairs at 4.72 Å, all of the Gd2–Gd2 pairs at 4.92 Å and all of the Gd1–Gd2 pairs at 5.81 Å", "energy_meV_per_magnetic_atom": -38}, {"order": "parallel spins", "energy_meV_per_magnetic_atom": 0}]}, "structure": {"cell": {"a": 16.868, "b": 3.704, "c": 7.747, "beta": 104.38}, "sites": [["Gd", "4i", 0.1445, 0, 0.0822], ["Gd", "4i", 0.4986, 0, 0.2094], ["N", "2a", 0, 0, 0], ["Cl", "2c", 0, 0, 0.5], ["Cl", "4i", 0.3278, 0, 0.169], ["Cl", "4i", 0.3353, 0, 0.6484]], "relaxed_in": "r²SCAN", "starting_structure": "a calculated one from the Open Quantum Materials Database"}, "ground_state": {"method": "r²SCAN", "program": "dft", "energy_above_hull_meV_per_atom": 32}, "notes_on_the_results": {"notes": ["By their coarse meshes of k-points, the list's energies can be several meV off.", "Spins are opposed in all of the Gd2–Gd2 pairs at 3.26 Å and in half of the Gd1–Gd2 pairs at 3.41 Å. The pairs that N or Cl bridges at over 140° are Gd–N–Gd at 4.72 Å (180°) and 4.93 Å (180°), all parallel; and Gd–Cl–Gd at 5.81 Å (174 to 180°), half opposed.", "This is the lowest state found from 27 collinear starts. The list's distances and energies, per Gd, are from rougher runs with fewer k-points, on the structure relaxed from parallel spins. With the two compared states relaxed and with the full k-points, this state lies 40 meV per Gd below parallel spins. The list leaves out further states, from −39 up.", "In its magnetic order, a distortion strains the crystal by up to 0.4% and shifts atoms by up to 0.04 Å, which is averaged out in the structure that is given. Before that averaging, Gd2 has 2 N at 2.43 and 2.50 Å.", "In r²SCAN, a gap as narrow as this crystal's is often half the real one, or less."]}}